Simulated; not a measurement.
{"property": "adsorption energy", "adsorbate": "SiH3(NEt2)", "adsorbate_name": "(diethylamino)silane", "adsorbate_formula": "C4H13NSi", "surface": "α-cristobalite SiO₂(101) with 4.9 single silanols per nm²", "series": ["Adsorption of the monoaminosilanes on α-cristobalite SiO₂(101) with 4.9 single silanols per nm², changing the amino group", "Adsorption of SiH3(NEt2) on hydroxylated crystalline oxides, changing the oxide", "Adsorption of SiH3(NEt2) on hydroxylated SiO₂, changing its form and face", "Adsorption of SiH3(NEt2) on the metals, nitrides and oxides that meet in selective deposition, changing the surface"], "definition": "The energy of the slab with one adsorbate, less those of the relaxed clean slab and the free adsorbate, so that a negative one means binding. It has no zero-point, thermal or spin–orbit term.", "method": "Plane-wave PAW DFT, with a dipole correction and Gaussian smearing of 0.01 eV, extrapolated to none. r²SCAN+rVV10 relaxed the slabs at a cutoff of 570 eV with the Γ point. rev-vdW-DF2, RPBE-D3, HSE06-D3 and ωB97M-V are self-consistent single points on those structures, at 510 eV (570 for ωB97M-V). D3 is the dftd3 library's, with zero damping for RPBE and Becke–Johnson damping for HSE06. The free adsorbate is in a box, at Γ, relaxed from a conformer that the learned potential OrbMol chose. The DFT code's cutoffs are the middle of a smooth edge, and its single points have its search for lower electronic states. The slab's runs have no spin, and that with the adsorbate was tested for a magnetic state.", "slab": "The slab was cut from the bulk crystal, with two sheets of tetrahedra. Its lowest layers are held at the bulk's places, and their cut bonds are capped with H. Its top was annealed with the learned potential PET-MAD-S 1.6, and r²SCAN+rVV10 then chose among several forms. Its cell has 64 O, 32 Si and 16 H, and one adsorbate on one side, which is 0.61 per nm².", "search": "The learned potential PET-MAD with D3 and another learned potential proposed poses from 240 starts and 48 further moves. DFT took a few steps in 10 trials, and went on to relax 5. The search was for the whole molecule, and didn't look for its reactions, whose products may lie much lower. Starts were put in contact, so a barrier may lie between the gas and a structure here.", "known_errors": "Against 14 measured energies of small molecules on hydroxylated silica, r²SCAN+rVV10 failed our check. It missed them by 0.51 eV on average (95% of their mean), mostly binding too strongly, and changes between like cases by 0.30 eV (326%). The other methods' errors in the energies were 83% in rev-vdW-DF2, 78% in RPBE-D3, 101% in HSE06-D3 and 93% in ωB97M-V. All but one of those cases set a powder against the best site of a small patch of glass, which has deep hollows and strained Si. They leave out additions across a Si–O bond, by a rule made after the first results. On quartz, the one crystal, r²SCAN+rVV10's error was 5%. None of those adsorbates had Si. In 76 adsorptions of molecules on silicon and, less often, its oxide and nitride, mostly weak ones, the mean differences from our values corrected to CCSD(T) were 8% (0.05 eV) for r²SCAN+rVV10, 10% for rev-vdW-DF2, 12% for ωB97M-V, 15% for RPBE-D3 and 17% for HSE06-D3. In 70 random cases, two searches that were at least as thorough as this one differed by over 0.05 eV in five (by up to 1.2 eV, or about 50%), and in a sixth only one of them found a minimum with the molecule whole. So a lower structure is missed in a few per cent or more. In 25 cases, 1.3 to 2 times the area moved the energy by 0.02 eV on average (1%), and 0.19 at most. In 27 cases on nine crystalline faces, a slab half as thick again moved it by 0.01 eV on average (1%) and 0.08 at most, but on rutile TiO₂(110) the thickness moved it by up to 0.3 eV (12%).", "adsorption_energy_eV": {"r²SCAN+rVV10": -0.84, "rev-vdW-DF2": -0.8, "RPBE-D3": -0.81, "HSE06-D3": -0.89, "ωB97M-V": -0.82}, "agreement": "The 5 functionals agree on the sign. They span 0.09 eV, or 11% of r²SCAN+rVV10's value.", "log10_of_the_desorption_rate_per_s": {"about": "Only an estimate, which takes the binding energy for the barrier. Its prefactor of 1e16 per second is assumed, and could be off by two or three powers of ten. Each 0.1 eV of error in the energy is about another, and r²SCAN+rVV10 mostly binds too strongly, so the true rate is probably higher, and may lie outside the range. A reaction may come first.", "150 °C": {"r²SCAN+rVV10": 6, "range_over_the_functionals": [5, 6]}, "300 °C": {"r²SCAN+rVV10": 9, "range_over_the_functionals": [8, 9]}}, "in_r²SCAN+rVV10": {"geometry": {"about": "A bond here is a distance within 0.4 Å of the sum of two covalent radii, or 0.3 Å with H.", "binding": "No atom of it is within bonding distance of the surface. It accepts 1 hydrogen bond.", "hydrogen_bonds_ang": [{"surface O–H···N": 1.67}], "height_of_its_lowest_C_over_the_outermost_O_ang": 1.13, "its_most_changed_bonds_free_and_adsorbed_ang": {"Si–N": [[1.716, 1.751]], "C–N": [[1.46, 1.481], [1.459, 1.478]], "Si–H": [[1.496, 1.485], [1.484, 1.479], [1.484, 1.488]]}, "largest_move_in_the_slab_but_for_H_ang": {"O": 0.34}, "shortest_distance_to_its_periodic_images_ang": 7.76}, "parts_of_the_energy_eV": {"straining_the_slab": 0.18, "straining_the_adsorbate": 0.05, "joining_the_two_in_those_shapes": -1.07}, "rVV10's_term_within_the_whole_eV": -0.35, "bader_charges_e": {"net_on_the_adsorbate's_atoms": 0.09, "at_its_closest_bonds_before_and_after": {"surface H (which had bonds to 1 O)": [0.62, 0.62], "adsorbate N (which had bonds to 2 C and 1 Si)": [-1.54, -1.51]}}, "dipole_of_the_free_adsorbate_debye": 1.23, "shift_of_the_vacuum_level_on_adsorption_eV": -0.38, "other_relaxed_structures": [{"binding": "No atom of it is within bonding distance of the surface. It accepts 1 hydrogen bond.", "energy_from_the_same_zero_eV": -0.8}, {"binding": "No atom of it is within bonding distance of the surface, and it has no ordinary hydrogen bond.", "energy_from_the_same_zero_eV": -0.54}], "structure": {"about": "In Å, from the slab's nearest atom, with z along the outward normal.", "cell_ang": [[12.857, 0.0, 0.0], [-2.052, 12.692, 0.0], [0.0, 0.0, 29.0]], "adsorbate": ["Si 0.94 -1.52 1.91", "H 1.89 -0.38 1.97", "H 1.39 -2.55 0.96", "H 0.82 -2.09 3.28", "C -2.29 -2.69 1.75", "C -1.51 -1.87 0.72", "N -0.57 -0.88 1.30", "C -1.21 0.16 2.13", "C -2.27 0.95 1.38", "H -2.90 -3.43 1.23", "H -2.96 -2.07 2.34", "H -1.62 -3.23 2.42", "H -0.92 -2.53 0.09", "H -2.21 -1.35 0.06", "H -0.41 0.84 2.45", "H -1.63 -0.27 3.05", "H -3.15 0.34 1.16", "H -2.61 1.79 1.99", "H -1.88 1.34 0.44"], "nearest_atoms_of_the_slab": ["H 0.00 0.00 0.00", "O -0.13 -3.96 -1.77", "O -3.83 -0.74 -1.77", "H -2.32 3.66 -0.46", "H 3.11 0.36 -0.12", "O 0.35 0.53 -0.80", "H -5.23 -3.44 -0.39", "H 0.32 2.95 -0.34", "O -1.34 -0.62 -2.59", "O -2.67 1.59 -2.33", "O -3.24 3.68 -0.78", "O -1.75 -5.65 -0.43", "O 4.00 -2.74 -0.71", "O -5.35 -2.48 -0.41", "Si -1.41 -4.95 -1.86", "H -4.07 -5.84 -0.44", "Si -2.80 0.03 -2.74", "O 1.01 -1.59 -2.29", "O -0.05 3.84 -0.45", "O 3.92 0.84 -0.32", "O -2.72 -4.07 -2.21", "Si 0.91 -3.14 -2.72", "Si 0.19 -0.20 -2.23", "Si -5.10 -1.75 -1.84", "Si -3.48 2.98 -2.23", "H 4.86 -2.46 -0.38", "O -4.97 -5.79 -0.79", "H -1.41 -6.54 -0.29"]}}, "orbital_levels_from_the_vacuum_eV": {"about": "A thin slab's edges differ from a thick crystal's, and may be those of either face. An empty level within 1.2 eV of the vacuum is left out.", "r²SCAN+rVV10": {"clean_slab_over_the_whole_zone": {"highest_filled": -8.31, "lowest_empty": -1.59}, "free_adsorbate": {"highest_filled": -5.28}, "with_the_adsorbate_on_the_mesh": {"highest_filled": -6.23, "lowest_empty": -1.22, "shares_of_those_on_the_adsorbate": [0.84, 0.1]}}, "HSE06": {"clean_slab_over_the_whole_zone": {"highest_filled": -9.17, "lowest_empty": -1.4}, "free_adsorbate": {"highest_filled": -5.97}, "with_the_adsorbate_on_the_mesh": {"highest_filled": -6.9, "shares_of_those_on_the_adsorbate": [0.85]}}}, "runs_below": "They are those on the slab with its adsorbate, and any that ran out of memory. The references' had like inputs, and are left out with their warnings. The first steps were stopped after six on purpose, which the DFT code can call a failure.", "run_times": ["relaxations with a learned potential, and not DFT (131 atoms): 33 s on one shared H100.", "search for poses with the learned potential PET-MAD-S 1.6.0 and D3 (131 atoms): 1,856 s on 16 vCPUs (AMD EPYC).", "r²SCAN+rVV10 first steps from several poses in the DFT code, 3 runs (131 atoms): 152 to 399 s each on 8 vCPUs (AMD EPYC).", "r²SCAN+rVV10 relaxation, 5 runs (131 atoms): 144 to 268 s each on 8 vCPUs (AMD EPYC).", "r²SCAN+rVV10 single point, 3 runs (131 atoms): 114 to 164 s each on 8 vCPUs (AMD EPYC).", "rev-vdW-DF2 and RPBE single points (131 atoms): 38 s on 8 vCPUs (AMD EPYC).", "HSE06 single point (131 atoms): 15 s on one H200.", "ωB97M-V single point (131 atoms): 19 s on one H200."]}